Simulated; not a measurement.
{"formula": "Sr2In7Si", "space_group": "P-4m2", "property": "electric field gradients and quadrupole couplings", "method": {"name": "r²SCAN", "program": "dft", "known_error": "In our tests on 74 crystals, 83 quadrupole couplings of various elements lay typically 10% from the measured ones, and within 25% four times in five, though small ones can be far off."}, "notes": ["The gradients are for atoms at rest. Vzz is the tensor's principal value of largest size. A coupling is the size of eQVzz/h, for the isotope's tabulated quadrupole moment Q (Stone, IAEA, INDC(NDS)-0833, 2021). A site's number counts its element's sites in the structure's order.", "Spin–orbit coupling is left out, which can move the gradients at and beside In. In our tests it moved some heavy elements' by next to nothing, and Bi's in Bi₂Se₃ by over half."], "caution": "Some of these results are doubtful; see the notes after them.", "values": {"sites": {"Sr": {"Vzz_1e21_V_per_m2": 0.75, "asymmetry": 0.62, "isotope": "87Sr", "quadrupole_coupling_size_MHz": 5.5, "highest_NQR_line_MHz": 0.888}, "In1": {"Vzz_1e21_V_per_m2": -7.79, "asymmetry": 0.0, "Vzz_axis": "along c", "isotope": "115In", "quadrupole_coupling_size_MHz": 145, "highest_NQR_line_MHz": 24.2}, "In2": {"Vzz_1e21_V_per_m2": -9.09, "asymmetry": 0.0, "Vzz_axis": "along c", "isotope": "115In", "quadrupole_coupling_size_MHz": 170, "highest_NQR_line_MHz": 28.3}, "In3": {"Vzz_1e21_V_per_m2": -9.67, "asymmetry": 0.0, "Vzz_axis": "along c", "isotope": "115In", "quadrupole_coupling_size_MHz": 180, "highest_NQR_line_MHz": 30.1}, "In4": {"Vzz_1e21_V_per_m2": 7.11, "asymmetry": 0.2, "Vzz_axis": "at right angles to c", "isotope": "115In", "quadrupole_coupling_size_MHz": 133, "highest_NQR_line_MHz": 22.0}, "In5": {"Vzz_1e21_V_per_m2": -4.22, "asymmetry": 0.12, "Vzz_axis": "along c (towards a neighbouring In)", "isotope": "115In", "quadrupole_coupling_size_MHz": 78.7, "highest_NQR_line_MHz": 13.1}, "Si": {"Vzz_1e21_V_per_m2": -3.49, "asymmetry": 0.0}}}, "structure": {"cell": {"a": 4.932, "c": 11.654}, "sites": [["Sr", "2g", 0, 0.5, 0.2642], ["In", "1a", 0, 0, 0], ["In", "1b", 0.5, 0.5, 0], ["In", "1c", 0.5, 0.5, 0.5], ["In", "2g", 0, 0.5, 0.622], ["In", "2g", 0, 0.5, 0.8613], ["Si", "1d", 0, 0, 0.5]], "relaxed_in": "r²SCAN", "starting_structure": "a guess, made by putting other elements into a known structure and scaling its cell"}, "ground_state": {"method": "r²SCAN", "program": "dft", "energy_above_hull_meV_per_atom": 91, "magnetic_order": "none"}, "notes_on_the_results": {"notes": ["By Löwdin's projections, In1's p orbital along the axis of Vzz holds 0.75 electrons, and the two across it 0.60 each on average; In2's p orbital along the axis of Vzz holds 0.76 electrons, and the two across it 0.60 each on average; In3's p orbital along the axis of Vzz holds 0.79 electrons, and the two across it 0.63 each on average. These counts move charge from anions to cations, so they compare only between sites with like neighbours, and to about 0.03 electron. In our tests an imbalance of under 0.2 electron followed the gradient poorly.", "At Sr and Si, a coarser mesh of k-points may change the gradient by up to a quarter, or by 0.04 × 10²¹ V/m² where it is small."]}, "run_times": {"this_property": ["r²SCAN single point with electric field gradients, 2 runs (10 atoms): 12 s (648 k-points) and 25 s (1,440 k-points) on 16 vCPUs (AMD EPYC).", "r²SCAN single point (10 atoms, 294 k-points): 35 s on 4 vCPUs (AMD EPYC).", "Together these used 12 vCPU-minutes."]}}